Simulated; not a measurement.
{"formula": "SbB2O4F", "space_group": "P3_2", "property": "large polarons", "method": {"name": "r²SCAN, by Fröhlich's model and Feynman's solution of it, from the band masses, the Born charges and the vibrations at Γ", "program": "dft", "known_error": "In our tests on six simple semiconductors and halides, the electrons' coupling lay within 20% of the value that follows from measurements in five (listed by Devreese, arXiv:cond-mat/0004497) and was half of it in CuCl (whose measured phonon we took from memory), and holes, edges of d or f bands and compounds of Pb, Bi or Po weren't tested."}, "notes": ["Spin–orbit coupling is left out. Where an edge is made of the levels of Sb, other than s levels, it can change that carrier's mass severalfold, and the other values change with the mass.", "Masses are in electron masses, at the polar phonons' energy from each band edge, and α is the Fröhlich coupling. The model leaves out short-range forces, which can trap a carrier whatever its α.", "Here k is in the reciprocal vectors of the cell that is given.", "The remaining notes are on the crystal's structure and ground state.", "The gap in r²SCAN is typically 20 to 30% too narrow, by our tests.", "With spin–orbit coupling a gap in r²SCAN is usually too narrow, so it needn't be nearer the real one than the gap without."], "values": {"electron_frohlich_coupling": 5.04, "electron_polaron_binding_meV": 324, "electron_polaron_mass_m_e": 11, "hole_frohlich_coupling": 5.05, "hole_polaron_binding_meV": 325, "hole_polaron_mass_m_e": null, "mean_longitudinal_polar_phonon_meV": 60}, "structure": {"cell": {"a": 6.771, "c": 6.382}, "sites": [["Sb", "3a", 0.0338, 0.2754, 0], ["B", "3a", 0.0331, 0.3039, 0.4401], ["B", "3a", 0.5434, 0.3077, 0.993], ["O", "3a", 0.0711, 0.9003, 0.6349], ["O", "3a", 0.3132, 0.1435, 0.9247], ["O", "3a", 0.4546, 0.0521, 0.6129], ["O", "3a", 0.5547, 0.2884, 0.2202], ["F", "3a", 0.2252, 0.4737, 0.5441]], "relaxed_in": "r²SCAN", "starting_structure": "a guess, made by putting other elements into another crystal's structure, and relaxing or resizing it with learned potentials"}, "ground_state": {"method": "r²SCAN", "program": "dft", "energy_above_hull_meV_per_atom": 8, "magnetic_order": "none"}, "notes_on_the_results": {"notes": ["ε∞ is 3.49 and ε₀ is 14.9, and 1/ε∞ − 1/ε₀, as a mean over directions, is 0.219. The longitudinal polar modes that screen most lie between 21 and 145 meV. One mean stands for them only roughly.", "Electrons, at a point near k = (0.41, −0.3, 0.33): the conductivity mass is 2.6, and α uses ⟨√m⟩² = 2.0. Summed over the polar modes, α is 5.04, and with a mean phonon of 60 meV the length √(ħ/2mω) is 5.7 Å. The polaron is bound by 324 meV, and its mass is 11. So heavy a carrier, with so short a length, may really be a small polaron, which this model doesn't describe. At L the conduction bands are within 0.05 eV of this edge, which a parabola with that conductivity mass wouldn't be, so the electrons' values are rough.", "Holes, at L: the conductivity mass is 2.2, and α uses ⟨√m⟩² = 2.0. Summed over the polar modes, α is 5.05, and with a mean phonon of 60 meV the length √(ħ/2mω) is 5.7 Å. The polaron is bound by 325 meV, and its mass is 10. With the band's anisotropy, the coupling adds to the polaron's mass, to first order, as α = 5.57 would in a round band. By direction and band, the masses run from about 1.1 to 4.4 or more, so one mass stands for them only roughly. The polaron's mass counts as no value, since at so strong a coupling it rises steeply with any error in α, and the carrier may trap itself.", "Each band within 0.12 eV of an edge is calculated out to 0.4 Å⁻¹ from it, and interpolated smoothly between the calculated directions. The conductivity mass is from the carriers' mean squared speed in those bands, by Boltzmann's weights. Their kT is set to two fifths of the phonons' energy, so that a parabolic band's current would be carried at that energy.", "For the coupling and the range of masses, a band is taken as a parabola in each direction, which understates α and the polaron's mass where it flattens further out. Where it doesn't reach the phonons' energy, the parabola is fitted where it comes nearest to that, and is rough. In the coupling, a split-off band counts by its Boltzmann factor at 300 K, or is left out if it's over 0.04 eV away and flat in some direction. A polaron's mass is the conductivity mass times the factor that Feynman's whole solution gives for the ellipsoid that best fits its band."]}, "run_times": {"this_property": ["r²SCAN DFPT Γ-point phonons, permittivity and Born charges with their ground state (24 atoms, 4×4×4 k-mesh, further k-points of its own for the field's response): 57 s on 16 vCPUs (AMD EPYC).", "r²SCAN single point with band energies, 2 runs (24 atoms, 4×4×4 k-mesh): 34 s (bands at 189 k-points) and 35 s (bands at 393 k-points) on 16 vCPUs (AMD EPYC).", "r²SCAN single point with band energies (24 atoms, 4×4×4 k-mesh, bands at 1 k-point): 11 s on 4 vCPUs (AMD EPYC).", "Together these used 34 vCPU-minutes."]}}